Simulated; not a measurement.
{"formula": "Rb2NiCo2S4", "space_group": "Fmmm", "property": "altermagnetism and spin splitting", "method": {"name": "r²SCAN", "program": "dft", "known_error": "Its classing of a given order agreed with a second analysis for all 137 antiferromagnets in our tests, so it is as sure as the calculated order and structure."}, "notes": ["The remaining notes are on the crystal's structure and ground state.", "r²SCAN's large moments can open a gap in a chalcogenide or pnictide of Fe, Co or Ni that is really a metal, as FeSe is, though a real gap may also be over twice as wide.", "r²SCAN can choose the wrong magnetic order, or give one to a crystal that really has none."], "structure": {"cell": {"a": 5.77, "b": 9.896, "c": 14.026}, "sites": [["Rb", "8i", 0, 0, 0.3377], ["Ni", "4a", 0, 0, 0], ["Co", "8e", 0.25, 0.25, 0], ["S", "16m", 0, 0.1667, 0.1038]], "relaxed_in": "r²SCAN", "starting_structure": "a calculated one from the Open Quantum Materials Database"}, "values": {"is_altermagnet": false, "largest_spin_moment_within_a_sphere_μB": 1.01, "best_other_order_less_best_altermagnet_meV_per_magnetic_atom": -36}, "ground_state": {"method": "r²SCAN", "program": "dft", "energy_above_hull_meV_per_atom": 38, "magnetic_order": "antiferromagnetic"}, "notes_on_the_results": {"notes": ["In the calculated order, spins are parallel out to 2.88 Å, and opposed in all of the Co–Co pairs at 4.95 Å and in all at 5.73 Å. The real crystal's pattern can be another.", "It isn't an altermagnet, since a translation takes one spin's atoms to the other's, which makes the two spins' bands the same at every k-point. Of the orders that were searched, the best altermagnet lies 36 meV per Co higher. That compares the best order of each sort on the structure and k-points of the search's rougher runs, and so leaves out what each gains by relaxing."]}}